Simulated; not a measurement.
{"material": "amorphous Ta₀.₆Pr₀.₄O₂.₁ on 4H-SiC", "family": "amorphous insulators on GaN and silicon carbide", "design": {"channel": "4H-SiC", "host": "Ta", "guest": "Pr", "share": 0.4, "nitrogen": 0}, "what": "one periodic stack of amorphous Ta₀.₆Pr₀.₄O₂.₁ and 4H-SiC(0001), with two interfaces", "formula": "Pr12Ta18C120H24O75Si120", "method": "Quenched from the melt with the learned potential PET-MAD, and partly relaxed in r²SCAN (our DFT code) with the channel's inner planes held. The barriers use this stack's line-up, HSE06 edges for the channel, and dielectric-dependent PBE0 edges for the vibrating glass. The channel is two mirrored halves, whose backs are capped with hydrogen and face each other across a gap.", "check_against_measurements": {"summary": "Barriers for holes were compared with 18 photoemission values from three groups, mostly of simple oxides on GaN. A change of insulator within one group's values was 0.63 eV off, against 1.03 eV for predicting no change, but among the metal oxides alone it was hardly better than predicting no change. Barriers for electrons failed the same check (1.6 eV off, no better than no change), and oxynitrides, the interface's own dipole and the other properties are unchecked.", "properties": {"barrier for holes": {"bar": "missed, with an error in a change of 0.63 eV, where 0.5 was allowed and predicting no change gives 1.03", "least_change_taken_as_resolved": "0.65 eV"}}, "failed": {"barrier for electrons": "an error in a change of 1.63 eV, against a bar of 0.50 and 1.60 for predicting no change"}}, "caveats": ["The learned potential treated Pr as La. DFT has Pr with its 4f shell in the core, so the edges leave out any 4f levels.", "The hybrid's gaps of these glasses can miss those of real films by about 2 eV either way. Silica's is 9.9 eV against a measured 8.9 (Afanas'ev and Stesmans, 2000), and MgO's barriers on GaN are 2.3 eV for holes and 0.1 for electrons, against a measured 1.2 and 2.8 (Supardan and colleagues, 2019)."], "caution": "Some of these results are doubtful; see the notes after them.", "quench_ps": 13.8, "barriers_ev": {"electrons": 0.065, "holes": 2.659}, "r2scan_gap_at_one_k_point_ev": 2.29, "largest_force_left_ev_angstrom": 0.487, "structure_from_learned_potential": {"lattice_angstrom": [[9.228, 5.328, 0.0], [-9.228, 5.328, 0.0], [0.0, 0.0, 45.937]], "sites_fractional": [["Si", 0.9974, 0.5046, 0.5974], ["Si", 0.1686, 0.8368, 0.596], ["Si", 0.9974, 0.0019, 0.597], ["Si", 0.1595, 0.3338, 0.597], ["Si", 0.3302, 0.6676, 0.5955], ["Si", 0.3307, 0.1673, 0.5971], ["Si", 0.4918, 0.5007, 0.5975], ["Si", 0.665, 0.8366, 0.5973], ["Si", 0.4962, 0.0013, 0.5954], ["Si", 0.6604, 0.3316, 0.5958], ["Si", 0.8323, 0.6684, 0.5974], ["Si", 0.8272, 0.1694, 0.5974], ["C", 0.1643, 0.6678, 0.5826], ["C", 0.3323, 0.0031, 0.5821], ["C", 0.1634, 0.1675, 0.5834], ["C", 0.3282, 0.4992, 0.5827], ["C", 0.4986, 0.8347, 0.583], ["C", 0.4964, 0.3364, 0.5834], ["C", 0.663, 0.6673, 0.5844], ["C", 0.8312, 0.0035, 0.5837], ["C", 0.6636, 0.1678, 0.5822], ["C", 0.829, 0.5005, 0.5834], ["C", 0.9981, 0.8352, 0.5834], ["C", 0.9941, 0.3349, 0.5835], ["Si", 0.1661, 0.6665, 0.5417], ["Si", 0.3331, 0.0007, 0.5415], ["Si", 0.1659, 0.1665, 0.5422], ["Si", 0.3324, 0.4994, 0.5418], ["Si", 0.5, 0.8336, 0.5418], ["Si", 0.4993, 0.3341, 0.542], ["Si", 0.6659, 0.6666, 0.5424], ["Si", 0.8332, 0.0009, 0.5421], ["Si", 0.6666, 0.1671, 0.5415], ["Si", 0.8327, 0.5001, 0.5421], ["Si", 0.9996, 0.8338, 0.5421], ["Si", 0.9987, 0.3334, 0.5422], ["C", 0.1667, 0.5, 0.5282], ["C", 0.3333, 0.8333, 0.5282], ["C", 0.1667, 1.0, 0.5282], ["C", 0.3333, 0.3333, 0.5282], ["C", 0.5, 0.6667, 0.5282], ["C", 0.5, 0.1667, 0.5282], ["C", 0.6667, 0.5, 0.5282], ["C", 0.8333, 0.8333, 0.5282], ["C", 0.6667, 1.0, 0.5282], ["C", 0.8333, 0.3333, 0.5282], ["C", 0.0, 0.6667, 0.5282], ["C", 0.0, 0.1667, 0.5282], ["Si", 0.1667, 0.5, 0.4869], ["Si", 0.3333, 0.8333, 0.4869], ["Si", 0.1667, 1.0, 0.4869], ["Si", 0.3333, 0.3333, 0.4869], ["Si", 0.5, 0.6667, 0.4869], ["Si", 0.5, 0.1667, 0.4869], ["Si", 0.6667, 0.5, 0.4869], ["Si", 0.8333, 0.8333, 0.4869], ["Si", 0.6667, 1.0, 0.4869], ["Si", 0.8333, 0.3333, 0.4869], ["Si", 0.0, 0.6667, 0.4869], ["Si", 0.0, 0.1667, 0.4869], ["C", 0.1667, 0.6667, 0.4732], ["C", 0.3333, 0.0, 0.4732], ["C", 0.1667, 0.1667, 0.4732], ["C", 0.3333, 0.5, 0.4732], ["C", 0.5, 0.8333, 0.4732], ["C", 0.5, 0.3333, 0.4732], ["C", 0.6667, 0.6667, 0.4732], ["C", 0.8333, 0.0, 0.4732], ["C", 0.6667, 0.1667, 0.4732], ["C", 0.8333, 0.5, 0.4732], ["C", 0.0, 0.8333, 0.4732], ["C", 0.0, 0.3333, 0.4732], ["Si", 0.1667, 0.6667, 0.4321], ["Si", 0.3333, 0.0, 0.4321], ["Si", 0.1667, 0.1667, 0.4321], ["Si", 0.3333, 0.5, 0.4321], ["Si", 0.5, 0.8333, 0.4321], ["Si", 0.5, 0.3333, 0.4321], ["Si", 0.6667, 0.6667, 0.4321], ["Si", 0.8333, 0.0, 0.4321], ["Si", 0.6667, 0.1667, 0.4321], ["Si", 0.8333, 0.5, 0.4321], ["Si", 0.0, 0.8333, 0.4321], ["Si", 0.0, 0.3333, 0.4321], ["C", 1.0, 0.5, 0.4185], ["C", 0.1667, 0.8333, 0.4185], ["C", 0.0, 0.0, 0.4185], ["C", 0.1667, 0.3333, 0.4185], ["C", 0.3333, 0.6667, 0.4185], ["C", 0.3333, 0.1667, 0.4185], ["C", 0.5, 0.5, 0.4185], ["C", 0.6667, 0.8333, 0.4185], ["C", 0.5, 1.0, 0.4185], ["C", 0.6667, 0.3333, 0.4185], ["C", 0.8333, 0.6667, 0.4185], ["C", 0.8333, 0.1667, 0.4185], ["Si", 1.0, 0.5, 0.3773], ["Si", 0.1667, 0.8333, 0.3773], ["Si", 0.0, 0.0, 0.3773], ["Si", 0.1667, 0.3333, 0.3773], ["Si", 0.3333, 0.6667, 0.3773], ["Si", 0.3333, 0.1667, 0.3773], ["Si", 0.5, 0.5, 0.3773], ["Si", 0.6667, 0.8333, 0.3773], ["Si", 0.5, 1.0, 0.3773], ["Si", 0.6667, 0.3333, 0.3773], ["Si", 0.8333, 0.6667, 0.3773], ["Si", 0.8333, 0.1667, 0.3773], ["C", 0.1667, 0.6667, 0.3636], ["C", 0.3333, 0.0, 0.3636], ["C", 0.1667, 0.1667, 0.3636], ["C", 0.3333, 0.5, 0.3636], ["C", 0.5, 0.8333, 0.3636], ["C", 0.5, 0.3333, 0.3636], ["C", 0.6667, 0.6667, 0.3636], ["C", 0.8333, 0.0, 0.3636], ["C", 0.6667, 0.1667, 0.3636], ["C", 0.8333, 0.5, 0.3636], ["C", 0.0, 0.8333, 0.3636], ["C", 0.0, 0.3333, 0.3636], ["H", 0.1667, 0.6667, 0.3403], ["H", 0.3333, 0.0, 0.3403], ["H", 0.1667, 0.1667, 0.3403], ["H", 0.3333, 0.5, 0.3403], ["H", 0.5, 0.8333, 0.3403], ["H", 0.5, 0.3333, 0.3403], ["H", 0.6667, 0.6667, 0.3403], ["H", 0.8333, 0.0, 0.3403], ["H", 0.6667, 0.1667, 0.3403], ["H", 0.8333, 0.5, 0.3403], ["H", 0.0, 0.8333, 0.3403], ["H", 0.0, 0.3333, 0.3403], ["Si", 0.0027, 0.5012, 0.0012], ["Si", 0.1677, 0.8354, 0.0005], ["Si", 0.0023, 0.0051, 0.0], ["Si", 0.1696, 0.3365, 0.0013], ["Si", 0.3353, 0.6728, 0.9991], ["Si", 0.3267, 0.1663, 0.9995], ["Si", 0.5059, 0.5034, 0.998], ["Si", 0.668, 0.8365, 0.9999], ["Si", 0.4997, 0.0035, 0.9999], ["Si", 0.6757, 0.3361, 1.0], ["Si", 0.8351, 0.6703, 0.0004], ["Si", 0.8316, 0.164, 0.0015], ["C", 0.168, 0.6684, 0.0138], ["C", 0.3336, 0.0029, 0.0135], ["C", 0.1664, 0.1693, 0.0148], ["C", 0.3382, 0.5054, 0.0125], ["C", 0.5015, 0.8372, 0.0134], ["C", 0.5024, 0.3334, 0.0115], ["C", 0.6677, 0.6695, 0.0134], ["C", 0.8343, 1.0, 0.014], ["C", 0.6668, 0.1673, 0.0143], ["C", 0.8368, 0.5037, 0.014], ["C", 0.0018, 0.8372, 0.0132], ["C", 0.9997, 0.3328, 0.0141], ["Si", 0.1671, 0.667, 0.0549], ["Si", 0.3336, 0.0007, 0.0547], ["Si", 0.1666, 0.1669, 0.0553], ["Si", 0.3348, 0.5014, 0.0543], ["Si", 0.5002, 0.8339, 0.0546], ["Si", 0.5004, 0.3333, 0.0539], ["Si", 0.6664, 0.667, 0.0546], ["Si", 0.8335, 0.9998, 0.055], ["Si", 0.6662, 0.1666, 0.0551], ["Si", 0.8338, 0.5006, 0.055], ["Si", 0.0003, 0.8342, 0.0546], ["Si", 0.9998, 0.333, 0.0551], ["C", 0.1667, 0.5, 0.0684], ["C", 0.3333, 0.8333, 0.0684], ["C", 0.1667, 1.0, 0.0684], ["C", 0.3333, 0.3333, 0.0684], ["C", 0.5, 0.6667, 0.0684], ["C", 0.5, 0.1667, 0.0684], ["C", 0.6667, 0.5, 0.0684], ["C", 0.8333, 0.8333, 0.0684], ["C", 0.6667, 1.0, 0.0684], ["C", 0.8333, 0.3333, 0.0684], ["C", 0.0, 0.6667, 0.0684], ["C", 0.0, 0.1667, 0.0684], ["Si", 0.1667, 0.5, 0.1096], ["Si", 0.3333, 0.8333, 0.1096], ["Si", 0.1667, 1.0, 0.1096], ["Si", 0.3333, 0.3333, 0.1096], ["Si", 0.5, 0.6667, 0.1096], ["Si", 0.5, 0.1667, 0.1096], ["Si", 0.6667, 0.5, 0.1096], ["Si", 0.8333, 0.8333, 0.1096], ["Si", 0.6667, 1.0, 0.1096], ["Si", 0.8333, 0.3333, 0.1096], ["Si", 0.0, 0.6667, 0.1096], ["Si", 0.0, 0.1667, 0.1096], ["C", 0.1667, 0.6667, 0.1234], ["C", 0.3333, 0.0, 0.1234], ["C", 0.1667, 0.1667, 0.1234], ["C", 0.3333, 0.5, 0.1234], ["C", 0.5, 0.8333, 0.1234], ["C", 0.5, 0.3333, 0.1234], ["C", 0.6667, 0.6667, 0.1234], ["C", 0.8333, 0.0, 0.1234], ["C", 0.6667, 0.1667, 0.1234], ["C", 0.8333, 0.5, 0.1234], ["C", 0.0, 0.8333, 0.1234], ["C", 0.0, 0.3333, 0.1234], ["Si", 0.1667, 0.6667, 0.1644], ["Si", 0.3333, 0.0, 0.1644], ["Si", 0.1667, 0.1667, 0.1644], ["Si", 0.3333, 0.5, 0.1644], ["Si", 0.5, 0.8333, 0.1644], ["Si", 0.5, 0.3333, 0.1644], ["Si", 0.6667, 0.6667, 0.1644], ["Si", 0.8333, 0.0, 0.1644], ["Si", 0.6667, 0.1667, 0.1644], ["Si", 0.8333, 0.5, 0.1644], ["Si", 0.0, 0.8333, 0.1644], ["Si", 0.0, 0.3333, 0.1644], ["C", 1.0, 0.5, 0.178], ["C", 0.1667, 0.8333, 0.178], ["C", 0.0, 0.0, 0.178], ["C", 0.1667, 0.3333, 0.178], ["C", 0.3333, 0.6667, 0.178], ["C", 0.3333, 0.1667, 0.178], ["C", 0.5, 0.5, 0.178], ["C", 0.6667, 0.8333, 0.178], ["C", 0.5, 1.0, 0.178], ["C", 0.6667, 0.3333, 0.178], ["C", 0.8333, 0.6667, 0.178], ["C", 0.8333, 0.1667, 0.178], ["Si", 1.0, 0.5, 0.2192], ["Si", 0.1667, 0.8333, 0.2192], ["Si", 0.0, 0.0, 0.2192], ["Si", 0.1667, 0.3333, 0.2192], ["Si", 0.3333, 0.6667, 0.2192], ["Si", 0.3333, 0.1667, 0.2192], ["Si", 0.5, 0.5, 0.2192], ["Si", 0.6667, 0.8333, 0.2192], ["Si", 0.5, 1.0, 0.2192], ["Si", 0.6667, 0.3333, 0.2192], ["Si", 0.8333, 0.6667, 0.2192], ["Si", 0.8333, 0.1667, 0.2192], ["C", 0.1667, 0.6667, 0.233], ["C", 0.3333, 0.0, 0.233], ["C", 0.1667, 0.1667, 0.233], ["C", 0.3333, 0.5, 0.233], ["C", 0.5, 0.8333, 0.233], ["C", 0.5, 0.3333, 0.233], ["C", 0.6667, 0.6667, 0.233], ["C", 0.8333, 0.0, 0.233], ["C", 0.6667, 0.1667, 0.233], ["C", 0.8333, 0.5, 0.233], ["C", 0.0, 0.8333, 0.233], ["C", 0.0, 0.3333, 0.233], ["H", 0.1667, 0.6667, 0.2563], ["H", 0.3333, 0.0, 0.2563], ["H", 0.1667, 0.1667, 0.2563], ["H", 0.3333, 0.5, 0.2563], ["H", 0.5, 0.8333, 0.2563], ["H", 0.5, 0.3333, 0.2563], ["H", 0.6667, 0.6667, 0.2563], ["H", 0.8333, 0.0, 0.2563], ["H", 0.6667, 0.1667, 0.2563], ["H", 0.8333, 0.5, 0.2563], ["H", 0.0, 0.8333, 0.2563], ["H", 0.0, 0.3333, 0.2563], ["O", 0.7029, 0.525, 0.7195], ["O", 0.1583, 0.3928, 0.874], ["Pr", 0.4944, 0.2435, 0.9305], ["Ta", 0.6324, 0.156, 0.6589], ["O", 0.9205, 0.4293, 0.9038], ["Pr", 0.046, 0.7978, 0.6683], ["O", 0.2989, 0.1596, 0.9643], ["O", 0.3156, 0.9965, 0.9117], ["O", 0.6871, 0.4656, 0.9149], ["O", 0.1315, 0.8404, 0.8676], ["O", 0.8361, 0.7458, 0.9044], ["O", 0.8486, 0.8398, 0.6823], ["O", 0.1659, 0.8205, 0.8019], ["O", 0.8094, 0.1674, 0.6343], ["Ta", 0.8302, 0.9733, 0.6619], ["O", 0.9989, 0.4832, 0.9654], ["O", 0.6782, 0.848, 0.6331], ["O", 0.4979, 0.1962, 0.7545], ["O", 0.6683, 0.0062, 0.68], ["O", 0.3358, 0.4056, 0.8296], ["Ta", 0.2204, 0.0286, 0.8773], ["Pr", 0.6781, 0.7841, 0.8696], ["O", 0.4885, 0.8648, 0.918], ["Pr", 0.8983, 0.2179, 0.8746], ["Ta", 0.3051, 0.838, 0.9354], ["O", 0.898, 0.5695, 0.8121], ["O", 0.5851, 0.8656, 0.7341], ["O", 0.5412, 0.2885, 0.814], ["Pr", 0.9754, 0.9075, 0.804], ["O", 0.5561, 0.6253, 0.6857], ["Ta", 0.1273, 0.1799, 0.9368], ["O", 0.3564, 0.9186, 0.734], ["O", 0.4825, 0.4868, 0.7654], ["O", 0.815, 0.1528, 0.9656], ["O", 0.8376, 0.6686, 0.6331], ["Ta", 0.5501, 0.3914, 0.744], ["Ta", 0.8934, 0.5921, 0.7411], ["O", 0.0288, 0.5538, 0.7631], ["O", 0.7235, 0.8536, 0.7971], ["O", 0.5302, 0.9391, 0.7946], ["Ta", 0.7005, 0.6262, 0.9321], ["O", 0.7793, 0.9839, 0.9053], ["Pr", 0.3846, 0.0392, 0.7954], ["Pr", 0.6773, 0.5136, 0.6668], ["O", 0.1799, 0.0105, 0.6974], ["O", 0.3314, 0.1711, 0.6322], ["Ta", 0.4929, 0.9117, 0.7063], ["O", 0.4048, 0.6659, 0.8634], ["Ta", 0.4545, 0.3387, 0.8454], ["O", 0.7557, 0.3209, 0.6815], ["O", 0.3334, 0.6902, 0.9636], ["O", 0.556, 0.6474, 0.9117], ["Ta", 0.3183, 0.0776, 0.727], ["Ta", 0.8699, 0.3376, 0.939], ["Pr", 0.3135, 0.5374, 0.9214], ["O", 0.6731, 0.8515, 0.9638], ["Ta", 0.2553, 0.5217, 0.8444], ["O", 0.6467, 0.3131, 0.6319], ["Pr", 0.9052, 0.6161, 0.8717], ["O", 0.936, 0.1077, 0.817], ["O", 0.83, 0.6703, 0.9651], ["O", 0.4978, 0.0051, 0.9637], ["O", 0.4251, 0.2263, 0.8791], ["O", 0.0013, 0.255, 0.9244], ["O", 0.1803, 0.8427, 0.6308], ["O", 0.2135, 0.0507, 0.7602], ["O", 0.6898, 0.0137, 0.8486], ["O", 0.4033, 0.2865, 0.7137], ["O", 0.8692, 0.7936, 0.8439], ["Pr", 0.0007, 0.3867, 0.6703], ["O", 0.3741, 0.747, 0.686], ["O", 0.7059, 0.3366, 0.9645], ["O", 0.4838, 0.085, 0.69], ["O", 0.1744, 0.3364, 0.9659], ["O", 0.0892, 0.5542, 0.8407], ["O", 0.0098, 0.0268, 0.9644], ["O", 0.4793, 0.504, 0.6343], ["O", 0.1959, 0.6835, 0.9131], ["O", 0.0919, 0.0676, 0.8985], ["O", 0.5068, 0.0159, 0.6308], ["O", 0.2506, 0.4504, 0.6832], ["Ta", 0.4022, 0.6004, 0.6639], ["Ta", 0.7358, 0.031, 0.8098], ["O", 0.9879, 0.0016, 0.6336], ["O", 0.3388, 0.665, 0.6308], ["O", 0.2608, 0.1018, 0.8372], ["O", 0.1484, 0.3334, 0.6322], ["Ta", 0.6678, 0.9873, 0.9353], ["Pr", 0.5022, 0.7199, 0.7738], ["Pr", 0.2157, 0.2137, 0.6672], ["O", 0.7707, 0.222, 0.7937], ["O", 0.9294, 0.7608, 0.7562], ["O", 0.305, 0.3119, 0.9198], ["O", 0.5248, 0.5104, 0.9625], ["Ta", 0.1013, 0.6281, 0.801], ["O", 0.7315, 0.4421, 0.7677], ["O", 0.2703, 0.6045, 0.8012], ["O", 0.9782, 0.6104, 0.7042], ["Ta", 0.7492, 0.369, 0.8098], ["O", 0.7836, 0.3431, 0.8479], ["O", 0.1777, 0.8359, 0.965], ["O", 0.9689, 0.1486, 0.6803], ["O", 0.9964, 0.5134, 0.6327], ["O", 0.6974, 0.1744, 0.9188], ["O", 0.611, 0.5089, 0.8554]]}, "structure_after_r2scan": {"lattice_angstrom": [[9.228, 5.328, 0.0], [-9.228, 5.328, 0.0], [0.0, 0.0, 45.937]], "sites_fractional": [["Si", 0.9987, 0.5034, 0.5976], ["Si", 0.1699, 0.8354, 0.5962], ["Si", 0.9985, 0.9991, 0.5968], ["Si", 0.1607, 0.3309, 0.5971], ["Si", 0.3318, 0.6649, 0.596], ["Si", 0.3317, 0.1657, 0.5972], ["Si", 0.4934, 0.4978, 0.5969], ["Si", 0.6663, 0.8342, 0.5971], ["Si", 0.4963, 0.9985, 0.5952], ["Si", 0.6606, 0.3276, 0.5958], ["Si", 0.8323, 0.665, 0.5972], ["Si", 0.8284, 0.1666, 0.5971], ["C", 0.1661, 0.6664, 0.5829], ["C", 0.333, 0.0016, 0.5821], ["C", 0.1641, 0.1653, 0.5834], ["C", 0.329, 0.4969, 0.5828], ["C", 0.4993, 0.8323, 0.5831], ["C", 0.4977, 0.3339, 0.5832], ["C", 0.664, 0.6653, 0.5842], ["C", 0.8325, 0.0014, 0.5836], ["C", 0.6645, 0.1649, 0.5822], ["C", 0.8294, 0.4976, 0.5835], ["C", 0.9985, 0.8324, 0.5835], ["C", 0.9955, 0.3334, 0.5839], ["Si", 0.1665, 0.6663, 0.542], ["Si", 0.3332, 0.0004, 0.5416], ["Si", 0.1661, 0.1662, 0.5422], ["Si", 0.3324, 0.4991, 0.5419], ["Si", 0.4999, 0.8331, 0.5419], ["Si", 0.4995, 0.3336, 0.542], ["Si", 0.666, 0.6662, 0.5423], ["Si", 0.8334, 0.0006, 0.5421], ["Si", 0.6667, 0.1666, 0.5415], ["Si", 0.8326, 0.4995, 0.5421], ["Si", 0.9997, 0.8332, 0.5421], ["Si", 0.9989, 0.3333, 0.5423], ["C", 0.1667, 0.5, 0.5282], ["C", 0.3333, 0.8333, 0.5282], ["C", 0.1667, 1.0, 0.5282], ["C", 0.3333, 0.3333, 0.5282], ["C", 0.5, 0.6667, 0.5282], ["C", 0.5, 0.1667, 0.5282], ["C", 0.6667, 0.5, 0.5282], ["C", 0.8333, 0.8333, 0.5282], ["C", 0.6667, 1.0, 0.5282], ["C", 0.8333, 0.3333, 0.5282], ["C", 0.0, 0.6667, 0.5282], ["C", 0.0, 0.1667, 0.5282], ["Si", 0.1667, 0.5, 0.4869], ["Si", 0.3333, 0.8333, 0.4869], ["Si", 0.1667, 1.0, 0.4869], ["Si", 0.3333, 0.3333, 0.4869], ["Si", 0.5, 0.6667, 0.4869], ["Si", 0.5, 0.1667, 0.4869], ["Si", 0.6667, 0.5, 0.4869], ["Si", 0.8333, 0.8333, 0.4869], ["Si", 0.6667, 1.0, 0.4869], ["Si", 0.8333, 0.3333, 0.4869], ["Si", 0.0, 0.6667, 0.4869], ["Si", 0.0, 0.1667, 0.4869], ["C", 0.1667, 0.6667, 0.4732], ["C", 0.3333, 0.0, 0.4732], ["C", 0.1667, 0.1667, 0.4732], ["C", 0.3333, 0.5, 0.4732], ["C", 0.5, 0.8333, 0.4732], ["C", 0.5, 0.3333, 0.4732], ["C", 0.6667, 0.6667, 0.4732], ["C", 0.8333, 0.0, 0.4732], ["C", 0.6667, 0.1667, 0.4732], ["C", 0.8333, 0.5, 0.4732], ["C", 0.0, 0.8333, 0.4732], ["C", 0.0, 0.3333, 0.4732], ["Si", 0.1667, 0.6667, 0.4321], ["Si", 0.3333, 0.0, 0.4321], ["Si", 0.1667, 0.1667, 0.4321], ["Si", 0.3333, 0.5, 0.4321], ["Si", 0.5, 0.8333, 0.4321], ["Si", 0.5, 0.3333, 0.4321], ["Si", 0.6667, 0.6667, 0.4321], ["Si", 0.8333, 0.0, 0.4321], ["Si", 0.6667, 0.1667, 0.4321], ["Si", 0.8333, 0.5, 0.4321], ["Si", 0.0, 0.8333, 0.4321], ["Si", 0.0, 0.3333, 0.4321], ["C", 1.0, 0.5, 0.4185], ["C", 0.1667, 0.8333, 0.4185], ["C", 0.0, 0.0, 0.4185], ["C", 0.1667, 0.3333, 0.4185], ["C", 0.3333, 0.6667, 0.4185], ["C", 0.3333, 0.1667, 0.4185], ["C", 0.5, 0.5, 0.4185], ["C", 0.6667, 0.8333, 0.4185], ["C", 0.5, 1.0, 0.4185], ["C", 0.6667, 0.3333, 0.4185], ["C", 0.8333, 0.6667, 0.4185], ["C", 0.8333, 0.1667, 0.4185], ["Si", 1.0, 0.5, 0.3773], ["Si", 0.1667, 0.8333, 0.3773], ["Si", 0.0, 0.0, 0.3773], ["Si", 0.1667, 0.3333, 0.3773], ["Si", 0.3333, 0.6667, 0.3773], ["Si", 0.3333, 0.1667, 0.3773], ["Si", 0.5, 0.5, 0.3773], ["Si", 0.6667, 0.8333, 0.3773], ["Si", 0.5, 1.0, 0.3773], ["Si", 0.6667, 0.3333, 0.3773], ["Si", 0.8333, 0.6667, 0.3773], ["Si", 0.8333, 0.1667, 0.3773], ["C", 0.1667, 0.6667, 0.3636], ["C", 0.3333, 0.0, 0.3636], ["C", 0.1667, 0.1667, 0.3636], ["C", 0.3333, 0.5, 0.3636], ["C", 0.5, 0.8333, 0.3636], ["C", 0.5, 0.3333, 0.3636], ["C", 0.6667, 0.6667, 0.3636], ["C", 0.8333, 0.0, 0.3636], ["C", 0.6667, 0.1667, 0.3636], ["C", 0.8333, 0.5, 0.3636], ["C", 0.0, 0.8333, 0.3636], ["C", 0.0, 0.3333, 0.3636], ["H", 0.1667, 0.6667, 0.3403], ["H", 0.3333, 0.0, 0.3403], ["H", 0.1667, 0.1667, 0.3403], ["H", 0.3333, 0.5, 0.3403], ["H", 0.5, 0.8333, 0.3403], ["H", 0.5, 0.3333, 0.3403], ["H", 0.6667, 0.6667, 0.3403], ["H", 0.8333, 0.0, 0.3403], ["H", 0.6667, 0.1667, 0.3403], ["H", 0.8333, 0.5, 0.3403], ["H", 0.0, 0.8333, 0.3403], ["H", 0.0, 0.3333, 0.3403], ["Si", 0.0028, 0.4993, 0.0013], ["Si", 0.168, 0.8327, 0.0001], ["Si", 0.0025, 0.003, 1.0], ["Si", 0.1708, 0.3346, 0.0007], ["Si", 0.3359, 0.6698, 0.9999], ["Si", 0.3269, 0.1634, 0.9994], ["Si", 0.5056, 0.5024, 0.9976], ["Si", 0.6685, 0.8349, 0.0001], ["Si", 0.5001, 0.0015, 0.9997], ["Si", 0.6751, 0.3336, 0.9999], ["Si", 0.8344, 0.668, 0.9998], ["Si", 0.8321, 0.1622, 0.0015], ["C", 0.1681, 0.6664, 0.0139], ["C", 0.3336, 0.0005, 0.0134], ["C", 0.1669, 0.1677, 0.0147], ["C", 0.3381, 0.5029, 0.0126], ["C", 0.502, 0.8356, 0.0134], ["C", 0.5025, 0.3322, 0.0111], ["C", 0.6679, 0.6679, 0.0132], ["C", 0.8349, 0.9986, 0.0141], ["C", 0.6671, 0.1656, 0.0142], ["C", 0.8365, 0.5021, 0.0137], ["C", 0.0018, 0.8348, 0.0127], ["C", 0.0009, 0.3311, 0.0138], ["Si", 0.1669, 0.6666, 0.0549], ["Si", 0.3335, 0.0002, 0.0546], ["Si", 0.1665, 0.1667, 0.0551], ["Si", 0.3348, 0.5009, 0.0543], ["Si", 0.5003, 0.8337, 0.0546], ["Si", 0.5004, 0.333, 0.0538], ["Si", 0.6664, 0.6668, 0.0545], ["Si", 0.8336, 0.9996, 0.055], ["Si", 0.6661, 0.1662, 0.055], ["Si", 0.8337, 0.5004, 0.0548], ["Si", 0.0003, 0.8337, 0.0544], ["Si", 0.0001, 0.3326, 0.055], ["C", 0.1667, 0.5, 0.0684], ["C", 0.3333, 0.8333, 0.0684], ["C", 0.1667, 1.0, 0.0684], ["C", 0.3333, 0.3333, 0.0684], ["C", 0.5, 0.6667, 0.0684], ["C", 0.5, 0.1667, 0.0684], ["C", 0.6667, 0.5, 0.0684], ["C", 0.8333, 0.8333, 0.0684], ["C", 0.6667, 1.0, 0.0684], ["C", 0.8333, 0.3333, 0.0684], ["C", 0.0, 0.6667, 0.0684], ["C", 0.0, 0.1667, 0.0684], ["Si", 0.1667, 0.5, 0.1096], ["Si", 0.3333, 0.8333, 0.1096], ["Si", 0.1667, 1.0, 0.1096], ["Si", 0.3333, 0.3333, 0.1096], ["Si", 0.5, 0.6667, 0.1096], ["Si", 0.5, 0.1667, 0.1096], ["Si", 0.6667, 0.5, 0.1096], ["Si", 0.8333, 0.8333, 0.1096], ["Si", 0.6667, 1.0, 0.1096], ["Si", 0.8333, 0.3333, 0.1096], ["Si", 0.0, 0.6667, 0.1096], ["Si", 0.0, 0.1667, 0.1096], ["C", 0.1667, 0.6667, 0.1234], ["C", 0.3333, 0.0, 0.1234], ["C", 0.1667, 0.1667, 0.1234], ["C", 0.3333, 0.5, 0.1234], ["C", 0.5, 0.8333, 0.1234], ["C", 0.5, 0.3333, 0.1234], ["C", 0.6667, 0.6667, 0.1234], ["C", 0.8333, 0.0, 0.1234], ["C", 0.6667, 0.1667, 0.1234], ["C", 0.8333, 0.5, 0.1234], ["C", 0.0, 0.8333, 0.1234], ["C", 0.0, 0.3333, 0.1234], ["Si", 0.1667, 0.6667, 0.1644], ["Si", 0.3333, 0.0, 0.1644], ["Si", 0.1667, 0.1667, 0.1644], ["Si", 0.3333, 0.5, 0.1644], ["Si", 0.5, 0.8333, 0.1644], ["Si", 0.5, 0.3333, 0.1644], ["Si", 0.6667, 0.6667, 0.1644], ["Si", 0.8333, 0.0, 0.1644], ["Si", 0.6667, 0.1667, 0.1644], ["Si", 0.8333, 0.5, 0.1644], ["Si", 0.0, 0.8333, 0.1644], ["Si", 0.0, 0.3333, 0.1644], ["C", 1.0, 0.5, 0.178], ["C", 0.1667, 0.8333, 0.178], ["C", 0.0, 0.0, 0.178], ["C", 0.1667, 0.3333, 0.178], ["C", 0.3333, 0.6667, 0.178], ["C", 0.3333, 0.1667, 0.178], ["C", 0.5, 0.5, 0.178], ["C", 0.6667, 0.8333, 0.178], ["C", 0.5, 1.0, 0.178], ["C", 0.6667, 0.3333, 0.178], ["C", 0.8333, 0.6667, 0.178], ["C", 0.8333, 0.1667, 0.178], ["Si", 1.0, 0.5, 0.2192], ["Si", 0.1667, 0.8333, 0.2192], ["Si", 0.0, 0.0, 0.2192], ["Si", 0.1667, 0.3333, 0.2192], ["Si", 0.3333, 0.6667, 0.2192], ["Si", 0.3333, 0.1667, 0.2192], ["Si", 0.5, 0.5, 0.2192], ["Si", 0.6667, 0.8333, 0.2192], ["Si", 0.5, 1.0, 0.2192], ["Si", 0.6667, 0.3333, 0.2192], ["Si", 0.8333, 0.6667, 0.2192], ["Si", 0.8333, 0.1667, 0.2192], ["C", 0.1667, 0.6667, 0.233], ["C", 0.3333, 0.0, 0.233], ["C", 0.1667, 0.1667, 0.233], ["C", 0.3333, 0.5, 0.233], ["C", 0.5, 0.8333, 0.233], ["C", 0.5, 0.3333, 0.233], ["C", 0.6667, 0.6667, 0.233], ["C", 0.8333, 0.0, 0.233], ["C", 0.6667, 0.1667, 0.233], ["C", 0.8333, 0.5, 0.233], ["C", 0.0, 0.8333, 0.233], ["C", 0.0, 0.3333, 0.233], ["H", 0.1667, 0.6667, 0.2563], ["H", 0.3333, 0.0, 0.2563], ["H", 0.1667, 0.1667, 0.2563], ["H", 0.3333, 0.5, 0.2563], ["H", 0.5, 0.8333, 0.2563], ["H", 0.5, 0.3333, 0.2563], ["H", 0.6667, 0.6667, 0.2563], ["H", 0.8333, 0.0, 0.2563], ["H", 0.6667, 0.1667, 0.2563], ["H", 0.8333, 0.5, 0.2563], ["H", 0.0, 0.8333, 0.2563], ["H", 0.0, 0.3333, 0.2563], ["O", 0.7094, 0.4956, 0.7171], ["O", 0.1801, 0.4007, 0.8767], ["Pr", 0.4921, 0.2231, 0.9306], ["Ta", 0.6355, 0.1443, 0.6588], ["O", 0.9224, 0.4264, 0.9045], ["Pr", 0.0409, 0.7747, 0.6674], ["O", 0.2988, 0.1518, 0.9641], ["O", 0.32, 0.9809, 0.9116], ["O", 0.6779, 0.4465, 0.915], ["O", 0.1367, 0.8196, 0.8686], ["O", 0.8388, 0.7261, 0.9027], ["O", 0.8527, 0.8276, 0.6821], ["O", 0.172, 0.797, 0.8002], ["O", 0.812, 0.1625, 0.6343], ["Ta", 0.8339, 0.9619, 0.6619], ["O", 0.9994, 0.481, 0.9654], ["O", 0.6824, 0.8442, 0.6329], ["O", 0.4969, 0.1778, 0.754], ["O", 0.6735, 0.9951, 0.68], ["O", 0.3349, 0.3777, 0.8308], ["Ta", 0.2241, 0.0086, 0.8773], ["Pr", 0.698, 0.7805, 0.8679], ["O", 0.4932, 0.8563, 0.9183], ["Pr", 0.9113, 0.2296, 0.8764], ["Ta", 0.3072, 0.8226, 0.936], ["O", 0.9054, 0.5562, 0.8109], ["O", 0.5933, 0.8497, 0.7347], ["O", 0.5453, 0.262, 0.8134], ["Pr", 0.9709, 0.8686, 0.7981], ["O", 0.5551, 0.6064, 0.6858], ["Ta", 0.1308, 0.1716, 0.9363], ["O", 0.3621, 0.9025, 0.7344], ["O", 0.4952, 0.4758, 0.7639], ["O", 0.8173, 0.1504, 0.9654], ["O", 0.8357, 0.6612, 0.6332], ["Ta", 0.5536, 0.3722, 0.7424], ["Ta", 0.8987, 0.5607, 0.7385], ["O", 0.0308, 0.5228, 0.7623], ["O", 0.716, 0.816, 0.8005], ["O", 0.5488, 0.9331, 0.7944], ["Ta", 0.7003, 0.6127, 0.9307], ["O", 0.7851, 0.9759, 0.9052], ["Pr", 0.387, 0.0183, 0.7937], ["Pr", 0.6739, 0.4962, 0.6651], ["O", 0.1825, 0.9892, 0.6956], ["O", 0.3348, 0.1709, 0.6322], ["Ta", 0.5023, 0.8986, 0.7071], ["O", 0.4328, 0.6659, 0.8566], ["Ta", 0.4608, 0.3155, 0.845], ["O", 0.7598, 0.312, 0.6804], ["O", 0.3369, 0.6831, 0.9641], ["O", 0.5612, 0.639, 0.9096], ["Ta", 0.3178, 0.056, 0.7258], ["Ta", 0.8699, 0.334, 0.9397], ["Pr", 0.3238, 0.5256, 0.9241], ["O", 0.6742, 0.8491, 0.964], ["Ta", 0.2712, 0.5097, 0.8436], ["O", 0.6451, 0.3044, 0.632], ["Pr", 0.9067, 0.6009, 0.8686], ["O", 0.9494, 0.075, 0.8027], ["O", 0.8261, 0.6643, 0.9645], ["O", 0.498, 0.0021, 0.9633], ["O", 0.4306, 0.2095, 0.8796], ["O", 0.0067, 0.2515, 0.9246], ["O", 0.1843, 0.844, 0.6308], ["O", 0.2113, 0.0236, 0.7592], ["O", 0.7449, 0.0181, 0.8474], ["O", 0.4018, 0.2664, 0.7128], ["O", 0.8851, 0.7812, 0.8427], ["Pr", 0.0039, 0.3751, 0.6688], ["O", 0.383, 0.735, 0.6867], ["O", 0.7039, 0.3305, 0.9642], ["O", 0.4903, 0.0712, 0.6908], ["O", 0.1826, 0.3354, 0.9652], ["O", 0.0921, 0.5216, 0.8384], ["O", 0.0101, 0.0234, 0.9643], ["O", 0.4838, 0.4972, 0.6338], ["O", 0.205, 0.6665, 0.9138], ["O", 0.1004, 0.0559, 0.8988], ["O", 0.507, 0.0096, 0.6307], ["O", 0.2505, 0.435, 0.6833], ["Ta", 0.4025, 0.5854, 0.6639], ["Ta", 0.7539, 0.014, 0.8076], ["O", 0.9914, 0.9976, 0.6336], ["O", 0.3421, 0.6582, 0.6314], ["O", 0.2761, 0.0796, 0.8371], ["O", 0.1502, 0.3271, 0.6325], ["Ta", 0.6729, 0.9814, 0.9347], ["Pr", 0.5077, 0.7004, 0.7739], ["Pr", 0.212, 0.1988, 0.6677], ["O", 0.7908, 0.2142, 0.7955], ["O", 0.9327, 0.73, 0.7528], ["O", 0.3111, 0.3006, 0.92], ["O", 0.5212, 0.5119, 0.9618], ["Ta", 0.1066, 0.6035, 0.7995], ["O", 0.7359, 0.4179, 0.7664], ["O", 0.2802, 0.5859, 0.7999], ["O", 0.9918, 0.5852, 0.7022], ["Ta", 0.7548, 0.3546, 0.8092], ["O", 0.7905, 0.3371, 0.8482], ["O", 0.1779, 0.827, 0.9646], ["O", 0.9702, 0.138, 0.6804], ["O", 0.9988, 0.5145, 0.6331], ["O", 0.7018, 0.1681, 0.9181], ["O", 0.622, 0.489, 0.8526]]}, "definitions": "The barrier for holes is the channel's valence edge less the insulator's, and that for electrons is the insulator's conduction edge less the channel's. By our own rule, the glass's valence edge passes over one filled level for every 20 anions, which in oxides usually puts it 0.2 to 0.7 eV under the highest, and with nitrogen can put it further. Its conduction edge passes over up to as many empty levels that are spread over fewer than ten atoms.", "notes_on_the_results": {"known_limit": "Against 12 measured cases on GaN and SiC, ten of this method's conduction edges were within about 0.8 eV, as often high as low. MgO's was about 3 eV too low, and that of an oxide of Al and Ti 1.5 eV too high. So a change in the barrier for electrons between insulators was no better than predicting none. Where our DFT code holds a lanthanide's 4f shell in the core, it uses pslibrary's PAW files with an added f projector. That projector was set by agreement with VASP, so a repeat in VASP isn't wholly independent. "}, "run_times": ["r²SCAN and HSE06 on the channel's crystal in our DFT code (8 atoms): 8 s on 16 vCPUs (Intel Xeon).", "melt, quench and vibrations of the glass with PET-MAD, 6 runs (93 atoms): 1,239 to 1,942 s each on 4 vCPUs (AMD EPYC).", "r²SCAN relaxation of the glass in our DFT code, 6 runs (93 atoms): 182 to 461 s each on 16 vCPUs (AMD EPYC).", "levels of the glass in our DFT code, once with HSE06 and twice with dielectric-dependent PBE0, 6 runs (93 atoms): 188 to 237 s each on 16 vCPUs (AMD EPYC).", "melt and quench of the insulator on the channel with PET-MAD, 10 runs (273 atoms): 677 to 1,231 s each on 16 vCPUs (AMD EPYC, Intel Xeon).", "r²SCAN relaxation of the stack in our DFT code, 10 runs (369 atoms): 244 to 785 s each on 16 vCPUs (AMD EPYC, Intel Xeon)."]}